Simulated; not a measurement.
{"formula": "KNaIn2Br4", "space_group": "P2/m", "property": "effective masses", "method": {"name": "r²SCAN+rVV10 without spin–orbit coupling or phonons, as the bare bands' conductivity masses, averaged over each edge's carriers at 300 K", "program": "The DFT code and BoltzTraP2 26.3.1", "known_error": "In our tests against HSE06 with spin–orbit coupling, r²SCAN's mean masses were 8% off for the electrons of 12 semiconductors and 13% off for the holes of nine, which were mostly too light."}, "notes": ["A carrier's mass is the harmonic mean over directions.", "The distance to the next band is the least at one k-point, among the states within 0.1 eV of the edge.", "Spin–orbit coupling on its heavy atoms can change the masses markedly.", "Coordinates of k are in the reciprocal axes of the conventional cell.", "The remaining notes are on the crystal's structure and ground state.", "The gap of a halide in r²SCAN+rVV10 is typically 25 to 35% too narrow, by our tests."], "structure": {"cell": {"a": 7.746, "b": 4.46, "c": 8.05, "beta": 108.58}, "sites": [["K", "1a", 0, 0, 0], ["Na", "1e", 0.5, 0.5, 0], ["In", "1f", 0, 0.5, 0.5], ["In", "1g", 0.5, 0, 0.5], ["Br", "2m", 0.2701, 0, 0.7739], ["Br", "2n", 0.2586, 0.5, 0.2333]], "relaxed_in": "r²SCAN+rVV10", "starting_structure": "a calculated one from the Alexandria database"}, "values": {"electron_mass_mₑ": 0.66, "electron_masses_by_direction_mₑ": {"at 5° from [101]": 0.46, "along b": 0.72, "at 2° from [10−1]": 1.0}, "electron_density_of_states_mass_mₑ": 0.68, "effective_density_of_conduction_states_at_300_K_per_cm3": 1.4e+19, "conduction_bottom_at": "zone-boundary point k = (0.5, 0.5, −0.5)", "distance_to_the_next_conduction_band_eV": 0.41, "hole_mass_mₑ": 1.5, "hole_masses_by_direction_mₑ": {"normal to the ab plane": 0.69, "along b": 3.9, "along a": 3.9}, "hole_density_of_states_mass_mₑ": 1.9, "effective_density_of_valence_states_at_300_K_per_cm3": 6.6e+19, "valence_top_at": "zone-boundary point k = (0, 0, 0.5)", "distance_to_the_next_valence_band_eV": 0.45}, "ground_state": {"method": "r²SCAN+rVV10", "program": "dft", "energy_above_hull_meV_per_atom": 60, "magnetic_order": "none"}, "run_times": {"this_property": ["r²SCAN+rVV10 single point with band energies, 5 runs (8 atoms, 36 k-points): from 5 s to 9 s (both of those: bands at 320 k-points) on 16 vCPUs, summing to 40 s.", "r²SCAN+rVV10 single point with band energies (8 atoms, 36 k-points, bands at 33 k-points): 13 s on 4 vCPUs (Intel Xeon).", "BoltzTraP2, band interpolation and Boltzmann transport (8 atoms, 3 bands, 600 irreducible k-points): 17 s on 4 vCPUs (AMD EPYC).", "Together these used 13 vCPU-minutes."]}}